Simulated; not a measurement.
{"formula": "MnSn(PO4)2", "space_group": "P2_1/m", "property": "refractive index and optical absorption", "method": {"name": "r²SCAN+U by independent particles, moved to HSE06's gap, without excitons, local fields, phonons or spin–orbit coupling", "program": "dft", "known_error": "We have no test on magnets, and in our tests on 54 other crystals with direct gaps over 1.2 eV, it missed the refractive index measured below the gap by 3% on average."}, "notes": ["In a magnet one shift for all transitions is crude, and those within an ion's own shell, which colour many such crystals, are missing.", "The onsets share the error of HSE06's gap. In our tests on eight chalcogenides of divalent manganese, HSE06 missed the measured gap by 0.3 eV on average, and was about 1 eV too narrow in the one oxide.", "The remaining notes are on the crystal's structure and ground state.", "In our tests on oxides of divalent Mn or Ni, the gap in r²SCAN with a U was mostly too narrow, by up to 1.8 eV.", "r²SCAN+U can choose the wrong magnetic order, or give one to a crystal that really has none."], "values": {"refractive_index_at_long_wavelengths": 1.7, "electronic_permittivity": 2.89, "refractive_index_at_589_nm": 1.72, "refractive_index_at_589_nm_by_polarisation": {"at 31° from a": 1.72, "at 5° from b": 1.72, "at 30° from c": 1.73}, "birefringence_at_long_wavelengths": 0.017, "birefringence_at_589_nm": 0.017, "abbe_number": 46, "onset_of_direct_absorption_at_1_per_μm_eV": 4.22, "onset_above_band_gap_eV": 1.19, "onset_of_direct_absorption_at_10_per_μm_eV": 6.46, "direct_absorption_at_589_nm_per_μm": 0, "efficiency_of_an_ideal_solar_cell_0.5_μm_thick_by_direct_absorption_percent": 1.0}, "structure": {"cell": {"a": 4.952, "b": 5.975, "c": 10.026, "beta": 90.64}, "sites": [["Mn", "2e", 0.0724, 0.25, 0.2234], ["Sn", "2e", 0.435, 0.25, 0.7189], ["P", "2e", 0.6069, 0.25, 0.4129], ["P", "2e", 0.8677, 0.25, 0.9042], ["O", "2e", 0.1675, 0.25, 0.8667], ["O", "2e", 0.307, 0.25, 0.395], ["O", "2e", 0.6865, 0.25, 0.5621], ["O", "2e", 0.8407, 0.25, 0.0521], ["O", "4f", 0.2864, 0.5523, 0.1676], ["O", "4f", 0.253, 0.5459, 0.6569]], "relaxed_in": "r²SCAN+U (U = 1.7 eV on Mn)", "starting_structure": "a calculated one from the Materials Project"}, "ground_state": {"method": "r²SCAN+U", "program": "dft", "energy_above_hull_meV_per_atom": 32, "magnetic_order": "antiferromagnetic"}, "notes_on_the_results": {"notes": ["Every transition is moved up by 1.00 eV, which makes the least direct gap 3.04 eV, as in HSE06. That is also its band gap, to within 0.02 eV.", "The transition across r²SCAN+U's least direct gap is forbidden or nearly so: its Kane energy 2|p|²/m is under 0.01 eV. No transition at that point up to 3.0 eV higher has a mean Kane energy of 1 eV.", "Direct absorption that is under 1 per μm, but can still matter in a thick piece, begins at the least direct gap of 3.04 eV.", "Some polarisation reaches 1 per μm at 3.66 eV, and at 4.81 eV all of them do, a spread of 1.15 eV. The first polarisation lies at 18° from a and the last nearly perpendicular to the ab plane, 79° apart. In between, the strongest absorption falls back to 0.91 per μm, at 3.94 eV.", "Up to 10 eV, the mean ε₂, smoothed, has a peak of 1.1 at 7.2 eV.", "Sunlight (AM1.5G) offers 1.7 mA/cm² above the band gap of 3.03 eV, of which a film 500 nm thick on a mirror, with no reflection at its front, absorbs 0.4. With only the radiative loss of a perfect absorber with that gap, a film's efficiency would be 1.0%."]}, "run_times": {"this_property": ["HSE06 single point with band energies (48 atoms, 16 k-points, bands at 5 k-points, spin-polarised): 1.9 min on 32 vCPUs (Intel Xeon).", "r²SCAN+U single point with independent-particle optics, 2 runs (48 atoms, 64 k-points, spin-polarised): 2.6 min (1 k-point for the optics, 86 empty bands) and 2.1 h (152 empty bands) on 16 vCPUs (AMD EPYC).", "Together these used 35 vCPU-hours."]}}